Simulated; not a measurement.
{"formula": "CsK2LiH4", "space_group": "Cmcm", "property": "refractive index and optical absorption", "method": {"name": "r²SCAN by independent particles, moved to HSE06's gap, without excitons, local fields, phonons or spin–orbit coupling", "program": "dft", "known_error": "In our tests on 54 crystals with direct gaps over 1.2 eV, it missed the refractive index measured below the gap by 3% on average, while Abbe numbers were about a quarter too high, and absorption near the edge was often only half the measured."}, "notes": ["The remaining notes are on the crystal's structure and ground state.", "The gap in r²SCAN is typically 20 to 30% too narrow, by our tests."], "structure": {"cell": {"a": 3.911, "b": 13.393, "c": 13.218}, "sites": [["Cs", "4c", 0, 0.0966, 0.25], ["K", "8f", 0, 0.3649, 0.0459], ["Li", "4c", 0, 0.8171, 0.25], ["H", "4a", 0, 0, 0], ["H", "4c", 0, 0.3904, 0.25], ["H", "8f", 0, 0.2596, 0.6318]], "relaxed_in": "r²SCAN", "starting_structure": "a calculated one from the Alexandria database"}, "values": {"refractive_index_at_long_wavelengths": 1.63, "electronic_permittivity": 2.67, "refractive_index_at_589_nm": 1.68, "refractive_index_at_589_nm_by_polarisation": {"along a": 1.68, "along b": 1.69, "along c": 1.67}, "birefringence_at_long_wavelengths": 0.016, "birefringence_at_589_nm": 0.018, "abbe_number": 19, "onset_of_direct_absorption_at_1_per_μm_eV": 4.44, "onset_above_band_gap_eV": 0.05, "onset_of_direct_absorption_at_10_per_μm_eV": 4.78, "direct_absorption_at_589_nm_per_μm": 0, "efficiency_of_an_ideal_solar_cell_0.5_μm_thick_by_direct_absorption_percent": 0.0}, "ground_state": {"method": "r²SCAN", "program": "dft", "energy_above_hull_meV_per_atom": 28, "magnetic_order": "none"}, "notes_on_the_results": {"notes": ["Every transition is moved up by 0.58 eV, which makes the least direct gap 4.39 eV, as in HSE06. That is also its band gap.", "The transition across r²SCAN's least direct gap, at Γ, is allowed: its Kane energy 2|p|²/m is 1.57 eV, as a mean over polarisations (0.00 along a, 4.7 along b and 0.00 along c).", "Some polarisation reaches 1 per μm at 4.39 eV, and at 4.64 eV all of them do, a spread of 0.25 eV. By axis, it is first reached at 4.64 eV along a, 4.39 eV along b and 4.49 eV along c.", "Up to 11 eV, the mean ε₂, smoothed by 0.1 eV, has peaks of 3.9 at 5.8 eV, 3.0 at 6.6 eV and 1.7 at 8.0 eV.", "The onsets share the error of HSE06's gap. In our tests on crystals other than halides to which it gave 4 to 6 eV, HSE06 missed 14 measured band gaps by 0.4 eV on average, nearly always too narrow, and 28 edges of absorption by as much, either way."]}, "run_times": {"this_property": ["HSE06 single point with band energies (16 atoms, 20 k-points, bands at 7 k-points): 17 s on 16 vCPUs (Intel Xeon).", "r²SCAN single point with independent-particle optics (16 atoms, 80 k-points, 40-point k-mesh for the optics, 100 bands, k·p interpolation between the k-points): 62 s on 4 vCPUs (Intel Xeon).", "r²SCAN single point with independent-particle optics (16 atoms, 80 k-points, 1 k-point for the optics, 34 empty bands): 21 s on 4 vCPUs (Intel Xeon).", "Together these used 10 vCPU-minutes."]}}